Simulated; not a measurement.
{"formula": "NH4Gd(C2O4)2·H2O", "space_group": "P2/c", "property": "effective masses", "method": {"name": "r²SCAN+rVV10 without spin–orbit coupling or phonons, as the bare bands' conductivity masses, averaged over each edge's carriers at 300 K", "program": "The DFT code and BoltzTraP2 26.3.1", "known_error": "We have no test on magnets or on bands as narrow as its holes', whose masses depend strongly on the functional, and whose real carriers often hop as small polarons."}, "notes": ["A carrier's mass is the harmonic mean over directions.", "The distance to the next band is the least at one k-point, among the states within 0.1 eV of the edge.", "A density-of-states mass is that of one band with both spins which would hold as many carriers.", "Spin–orbit coupling on its heavy atoms can change the masses markedly.", "The moments are held in their order, which a real crystal may have lost at 300 K. Another order, even of nearly the same energy, can halve or double a heavy mass.", "Values are capped at 50 mₑ. A heavier mass is only rough, and the interpolation's noise can make it far too light.", "Coordinates of k are in the reciprocal axes of the conventional cell.", "The remaining notes are on the crystal's structure and ground state.", "The gap in r²SCAN+rVV10 is typically 20 to 30% too narrow, by our tests.", "r²SCAN+rVV10 can choose the wrong magnetic order, or give one to a crystal that really has none."], "caution": "The crystal's structure or ground state is in some doubt; see the notes after the results.", "structure": {"cell": {"a": 8.024, "b": 6.019, "c": 12.01, "beta": 131.31}, "sites": [["N", "2e", 0, 0.01, 0.25], ["H", "4g", 0.047, 0.0867, 0.7037], ["H", "4g", 0.1324, 0.1077, 0.3328], ["H", "4g", 0.3891, 0.1114, 0.1669], ["Gd", "2f", 0.5, 0.6269, 0.25], ["C", "4g", 0.0332, 0.3878, 0.9868], ["C", "4g", 0.4164, 0.4056, 0.4507], ["O", "2f", 0.5, 1.0152, 0.25], ["O", "4g", 0.1195, 0.2549, 0.6046], ["O", "4g", 0.2356, 0.3558, 0.0584], ["O", "4g", 0.3233, 0.4084, 0.3167], ["O", "4g", 0.3848, 0.2631, 0.5117]], "relaxed_in": "r²SCAN+rVV10", "starting_structure": "a calculated one from the Materials Project"}, "values": {"electron_mass_mₑ": 2.8, "electron_masses_by_direction_mₑ": {"at 9° from the normal to the bc plane": 1.8, "at 9° from c": 2.9, "along b": 6.5}, "electron_mass_within_layers_mₑ": 2.2, "electron_density_of_states_mass_mₑ": 2.4, "effective_density_of_conduction_states_at_300_K_per_cm3": 9.1e+19, "conduction_bottom_at": "zone-boundary point k = (0, 0.5, 0)", "distance_to_the_next_conduction_band_of_its_spin_eV": 0.18, "distance_to_the_conduction_bottom_of_the_other_spin_eV": 0.02, "hole_mass_mₑ": 4.9, "hole_masses_by_direction_mₑ": {"along c": 2.1, "normal to the bc plane": 6.9, "along b": "over 50"}, "hole_mass_within_layers_mₑ": 3.3, "hole_density_of_states_mass_mₑ": 6.6, "effective_density_of_valence_states_at_300_K_per_cm3": 4.2e+20, "valence_top_at": "zone-boundary point k = (0, 0.5, 0)", "distance_to_the_next_valence_band_of_its_spin_eV": 0.1, "distance_to_the_valence_top_of_the_other_spin_eV": 0.02}, "ground_state": {"method": "r²SCAN+rVV10", "program": "dft", "energy_above_hull_meV_per_atom": 41, "magnetic_order": "ferromagnetic", "kind_of_order_is_decided_in_this_method": false}, "notes_on_the_results": {"notes": ["Holes, whose edge lies at the zone-boundary point k = (0, 0.5, 0): 2.14 mₑ along c, 6.89 normal to the bc plane and 400 along b, with a harmonic mean of 4.88. Within the layers the mass runs from 2.14 mₑ along c to 6.89 normal to the bc plane, with a harmonic mean of 3.27. Their density-of-states mass, that of one band with both spins which would hold as many carriers as all their valleys do, is 6.59 mₑ. At the edge's own wavevector, the next band of its spin lies 0.24 eV lower. Among the states within 0.1 eV of the edge, that vertical distance falls to about 0.10 eV. The other spin's edge lies about 0.02 eV lower.", "The remaining notes are on the crystal's structure and ground state.", "The magnetic order is undecided, since the lowest states are too close to rank with confidence."]}, "run_times": {"this_property": ["r²SCAN+rVV10 single point with band energies, 6 runs (42 atoms, 90 k-points, spin-polarised): from 24 s (bands at 1 k-point) to 92 s (bands at 320 k-points) on 16 vCPUs (AMD EPYC), summing to 7.0 min.", "BoltzTraP2, band interpolation and Boltzmann transport (42 atoms, 12 bands, 535 irreducible k-points): 6 s on 4 vCPUs (AMD EPYC).", "Together these used 1.9 vCPU-hours."]}}